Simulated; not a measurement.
{"material": "Pm-3m Ni₃Ge(110) on P2₁/m MoTe₂(001)", "family": "joints between two conductors", "design": {"substrate": "MoTe2 P2_1/m", "film": "Ni3Ge", "fit": 1}, "method": "One abrupt interface between two stoichiometric slabs in vacuum, at 0 K, with the film strained to the substrate. Indices are on the axes of each space group's standard setting. Each crystal was relaxed beforehand in r²SCAN+rVV10 in VASP. The learned potential PET-MAD ranked its faces and endings, and with D3 chose the arrangement, and but for magnetic metals and some other magnets set the film's thinning and inner displacements and each slab's far face, which DFT holds as they are. r²SCAN+rVV10 in our DFT code (PAW, 480 eV, dipole correction) relaxed up to 6 Å on each side of the interface, and the same atoms of each slab alone, for up to three pairs of endings. The values are those of the pair with the highest work of separation less the cost of its two cuts, which is the potential's less what the bare slabs gain in DFT.", "check_against_measurements": {"summary": "The works were compared with published values for 30 pairs. The 6 pairs of solid elements, whose values rest on estimated surface energies, were 0.27 J/m² off (root mean square), but the 24 of a metal on a carbide, nitride or boride, mostly measured as liquid drops and then raised by 28% (the median by which the solid metals' calculated surface energies exceed their liquids' measured surface tensions), were 1.3 J/m² too high on average, and their differences hardly beat predicting none (1.15 against 1.26 J/m²). The work functions of 41 faces, nearly all of elements, were 0.31 eV off, and 0.11 eV too low on average. Works between other compounds, and the distance, are unchecked. About a fifth of the library was added after this comparison: most of its magnets, ordered alloys and semimetals, every crystal of over 24 atoms, and those with Pr, Nd or a noble gas.", "properties": {"work of separation": {"bar": "missed, with an error in a change of 1.18 J/m², against a bar of 0.45 and 1.44 for predicting no change", "least_change_taken_as_resolved": "1.45 J/m²"}, "contact potential": {"bar": "missed, with an error in a change of 0.41 eV, against a bar of 0.30 and 0.82 for predicting no change", "least_change_taken_as_resolved": "0.45 eV"}}}, "warnings": ["Nothing tests how far the two crystals would react in time, or whether this interface could be grown. Other faces, endings or oxygen contents can give very different values."], "caution": "Some of these results are doubtful; see the notes after them.", "substrate": {"formula": "MoTe2", "space_group": "P2_1/m", "lattice_lengths_A": [6.331, 3.497, 14.167], "face": "(001)", "cells_in_the_ending": 1, "outer_planes_before_relaxing": "Te, Te at 0.6 Å, Mo₂ at 2.1 Å", "on_the_relaxed_bare_face": "each element's outermost atom lies at a depth of 0.0 Å for Te and 1.9 Å for Mo", "bare_work_function_eV": 4.77}, "film": {"formula": "Ni3Ge", "space_group": "Pm-3m", "lattice_lengths_A": [3.523, 3.523, 3.523], "face": "(110)", "cells_in_the_ending": 1, "outer_planes_before_relaxing": "Ni₂, NiGe at 1.2 Å, Ni₂ at 2.5 Å", "on_the_relaxed_bare_face": "each element's outermost atom lies at a depth of 0.0 Å for Ni and 1.1 Å for Ge", "note": "The lattice lengths are the unstrained crystal's, and the bare levels the strained film's.", "bare_work_function_eV": 4.63}, "fit": "4 cells of Ni₃Ge(110) on 3 of MoTe₂(001), with [001] along [010], in 66.4 Å² and 116 atoms; the film is strained by −0.7% and −4.7% in the plane and +2.4% along its normal", "values": {"work_of_separation_J_per_m2": 1.93, "shortest_distance_across_A": 2.45, "contact_potential_eV": -0.14}, "standard_errors": {"contact_potential_eV": 0.01}, "definitions": {"work_of_separation_J_per_m2": "The energy to part the interface into two relaxed slabs, with the film still strained.", "shortest_distance_across_A": "The shortest distance between an atom of the substrate and one of the film.", "contact_potential_eV": "The film's work function less the substrate's, on the bare faces that join.", "standard_errors": "Rough allowances for tied endings, a field in a slab, charge in r²SCAN's bands or a semimetal's gap on the k-mesh. They aren't statistical, and leave out the method's own error."}, "search": ["the learned potential PET-MAD, with D3's dispersion, relaxed 32 placings of 4 pairs of endings, and has a work of separation of 2.09 J/m² for this one", "MoTe₂ ends, before relaxing and in one cell of its face, in Te, Te at 0.6 Å, Mo₂ at 2.1 Å", "Ni₃Ge ends, before relaxing and in one cell of its face, in Ni₂, NiGe at 1.2 Å, Ni₂ at 2.5 Å"], "other_endings": ["in the same DFT with MoTe₂ ending in another arrangement of the same planes, which ranks 0.00 J/m² behind: contact potential −0.12 eV and work of separation 1.93 J/m², with a bare work function of 4.75 eV for MoTe₂ and Ni–Te nearest across (its joined cell's furthest atom, of Mo, moved 0.36 Å)", "in the same DFT with MoTe₂ ending in another arrangement of the same planes and Ni₃Ge ending in NiGe, Ni₂ at 1.2 Å, NiGe at 2.5 Å, which ranks 1.12 J/m² behind: contact potential −0.09 eV and work of separation 0.81 J/m², with a bare work function of 4.75 eV for MoTe₂, a bare work function of 4.66 eV for Ni₃Ge and Ni–Te nearest across (its joined cell's furthest atom, of Te, moved 0.41 Å)", "another pair of endings ties with the first, in this ranking or in the potential's alone, so its values could have come first"], "bonding": "shortest distance across 2.45 Å (Ni–Te, the film's atom first); contacts within 1.17 times their covalent radii and 0.7 Å of both atoms' shortest: Ni–Te 21.1 per nm² at 2.45–2.90 Å", "structure": {"cell_A": [[3.497, 0.0, 0.0], [0.0, 18.992, 0.0], [0.0, 0.0, 38.4]], "symbols": "Te Te Mo Mo Te Te Te Te Mo Mo Te Te Te Te Mo Mo Te Te Te Te Mo Mo Te Te Te Te Mo Mo Te Te Te Te Mo Mo Te Te Ni Ge Ni Ni Ni Ge Ni Ni Ni Ge Ni Ni Ni Ge Ni Ni Ni Ge Ni Ni Ni Ge Ni Ni Ni Ge Ni Ni Ni Ge Ni Ni Ni Ge Ni Ni Ni Ge Ni Ni Ni Ge Ni Ni Ni Ge Ni Ni Ni Ge Ni Ni Ni Ge Ni Ni Ni Ge Ni Ni Ni Ge Ni Ni Ni Ge Ni Ni Ni Ge Ni Ni Ni Ge Ni Ni Ni Ge Ni Ni", "substrate_atoms": 36, "positions_from_the_learned_potential_A": [[0.88, 5.04, 7.13], [2.63, 1.9, 7.7], [2.63, 4.38, 9.09], [0.87, 0.33, 9.29], [0.88, 2.8, 10.63], [2.62, 6.0, 11.23], [2.63, 3.45, 14.08], [0.88, 6.68, 14.68], [0.88, 4.18, 16.01], [2.63, 1.84, 16.22], [2.63, 5.71, 17.57], [0.88, 2.65, 18.16], [0.88, 11.37, 7.13], [2.63, 8.23, 7.7], [2.63, 10.71, 9.09], [0.87, 6.66, 9.29], [0.88, 9.13, 10.63], [2.62, 12.33, 11.23], [2.63, 9.78, 14.13], [0.88, 12.95, 14.65], [0.88, 10.46, 16.08], [2.63, 8.16, 16.27], [2.63, 12.05, 17.55], [0.88, 8.9, 18.3], [0.88, 17.7, 7.13], [2.63, 14.56, 7.7], [2.63, 17.04, 9.09], [0.87, 12.99, 9.29], [0.88, 15.46, 10.63], [2.62, 18.66, 11.23], [2.63, 16.18, 14.12], [0.88, 0.31, 14.68], [0.88, 16.83, 16.08], [2.63, 14.49, 16.19], [2.63, 18.36, 17.66], [0.88, 15.18, 18.18], [0.88, 3.86, 31.26], [0.88, 1.49, 31.27], [2.63, 0.31, 30.08], [2.63, 2.67, 30.08], [0.88, 1.49, 28.77], [0.88, 3.86, 28.78], [2.63, 2.67, 27.51], [2.63, 0.3, 27.51], [0.88, 3.86, 26.25], [0.88, 1.49, 26.25], [2.63, 0.3, 25.0], [2.63, 2.68, 24.99], [0.88, 1.49, 23.73], [0.88, 3.87, 23.72], [2.63, 2.66, 22.47], [2.63, 0.3, 22.5], [0.88, 3.85, 21.21], [0.88, 1.45, 21.21], [2.63, 0.26, 20.04], [2.63, 2.69, 19.98], [0.88, 18.11, 31.26], [0.88, 15.73, 31.27], [2.63, 14.55, 30.08], [2.63, 16.92, 30.08], [0.88, 15.73, 28.77], [0.88, 18.11, 28.78], [2.63, 16.92, 27.51], [2.63, 14.54, 27.51], [0.88, 18.1, 26.25], [0.88, 15.73, 26.25], [2.63, 14.54, 25.0], [2.63, 16.92, 25.0], [0.88, 15.72, 23.74], [0.88, 18.11, 23.74], [2.63, 16.91, 22.49], [2.63, 14.54, 22.49], [0.88, 18.09, 21.23], [0.88, 15.75, 21.26], [2.63, 14.54, 19.96], [2.63, 16.94, 19.96], [0.88, 13.36, 31.26], [0.88, 10.99, 31.27], [2.63, 9.8, 30.08], [2.63, 12.17, 30.08], [0.88, 10.98, 28.77], [0.88, 13.36, 28.78], [2.63, 12.17, 27.51], [2.63, 9.8, 27.51], [0.88, 13.36, 26.25], [0.88, 10.98, 26.25], [2.63, 9.79, 24.98], [2.63, 12.16, 24.98], [0.88, 10.97, 23.7], [0.88, 13.35, 23.74], [2.63, 12.17, 22.46], [2.63, 9.78, 22.46], [0.88, 13.39, 21.21], [0.88, 11.02, 21.16], [2.63, 9.81, 20.0], [2.63, 12.18, 20.0], [0.88, 8.61, 31.26], [0.88, 6.24, 31.27], [2.63, 5.05, 30.08], [2.63, 7.42, 30.08], [0.88, 6.23, 28.77], [0.88, 8.61, 28.78], [2.63, 7.42, 27.51], [2.63, 5.05, 27.51], [0.88, 8.61, 26.25], [0.88, 6.23, 26.25], [2.63, 5.06, 24.97], [2.63, 7.42, 24.95], [0.88, 6.24, 23.66], [0.88, 8.59, 23.68], [2.63, 7.4, 22.35], [2.63, 5.04, 22.44], [0.88, 8.59, 21.15], [0.88, 6.24, 21.04], [2.63, 5.07, 19.97], [2.63, 7.45, 19.65]], "relaxed_positions_A": [[0.88, 5.04, 7.13], [2.63, 1.9, 7.7], [2.63, 4.38, 9.09], [0.87, 0.33, 9.29], [0.88, 2.8, 10.63], [2.62, 6.0, 11.23], [2.63, 3.4, 14.16], [0.88, 6.63, 14.69], [0.88, 4.16, 16.07], [2.63, 1.79, 16.31], [2.63, 5.72, 17.61], [0.88, 2.66, 18.23], [0.88, 11.37, 7.13], [2.63, 8.23, 7.7], [2.63, 10.71, 9.09], [0.87, 6.66, 9.29], [0.88, 9.13, 10.63], [2.62, 12.33, 11.23], [2.63, 9.74, 14.1], [0.88, 12.91, 14.65], [0.88, 10.41, 16.04], [2.63, 8.14, 16.25], [2.63, 11.98, 17.57], [0.88, 8.9, 18.27], [0.88, 17.7, 7.13], [2.63, 14.56, 7.7], [2.63, 17.04, 9.09], [0.87, 12.99, 9.29], [0.88, 15.46, 10.63], [2.62, 18.66, 11.23], [2.63, 16.14, 14.16], [0.88, 0.27, 14.79], [0.88, 16.76, 16.13], [2.63, 14.43, 16.21], [2.63, 18.29, 17.74], [0.88, 15.08, 18.2], [0.88, 3.86, 31.31], [0.88, 1.49, 31.32], [2.63, 0.31, 30.13], [2.63, 2.67, 30.13], [0.88, 1.49, 28.83], [0.88, 3.86, 28.83], [2.63, 2.67, 27.57], [2.63, 0.3, 27.56], [0.88, 3.86, 26.3], [0.88, 1.48, 26.3], [2.63, 0.3, 25.06], [2.63, 2.69, 25.04], [0.88, 1.49, 23.79], [0.88, 3.87, 23.75], [2.63, 2.66, 22.51], [2.63, 0.3, 22.56], [0.88, 3.84, 21.23], [0.88, 1.46, 21.28], [2.63, 0.27, 20.09], [2.63, 2.7, 20.01], [0.88, 18.11, 31.31], [0.88, 15.73, 31.32], [2.63, 14.55, 30.13], [2.63, 16.92, 30.13], [0.88, 15.73, 28.83], [0.88, 18.1, 28.83], [2.63, 16.92, 27.57], [2.63, 14.54, 27.56], [0.88, 18.1, 26.3], [0.88, 15.73, 26.3], [2.63, 14.53, 25.04], [2.63, 16.91, 25.05], [0.88, 15.72, 23.79], [0.88, 18.1, 23.79], [2.63, 16.92, 22.54], [2.63, 14.55, 22.51], [0.88, 18.11, 21.29], [0.88, 15.76, 21.28], [2.63, 14.53, 19.96], [2.63, 16.94, 20.06], [0.88, 13.36, 31.31], [0.88, 10.99, 31.32], [2.63, 9.8, 30.13], [2.63, 12.17, 30.13], [0.88, 10.98, 28.83], [0.88, 13.36, 28.83], [2.63, 12.17, 27.57], [2.63, 9.79, 27.56], [0.88, 13.35, 26.3], [0.88, 10.98, 26.3], [2.63, 9.79, 25.02], [2.63, 12.16, 25.02], [0.88, 10.97, 23.74], [0.88, 13.35, 23.75], [2.63, 12.17, 22.48], [2.63, 9.78, 22.48], [0.88, 13.39, 21.21], [0.88, 11.0, 21.17], [2.63, 9.8, 20.0], [2.63, 12.19, 20.01], [0.88, 8.61, 31.31], [0.88, 6.24, 31.32], [2.63, 5.05, 30.13], [2.63, 7.42, 30.13], [0.88, 6.23, 28.83], [0.88, 8.61, 28.83], [2.63, 7.42, 27.57], [2.63, 5.05, 27.56], [0.88, 8.61, 26.3], [0.88, 6.23, 26.3], [2.63, 5.06, 25.02], [2.63, 7.42, 24.99], [0.88, 6.24, 23.7], [0.88, 8.6, 23.71], [2.63, 7.4, 22.38], [2.63, 5.04, 22.47], [0.88, 8.58, 21.16], [0.88, 6.24, 21.07], [2.63, 5.07, 20.0], [2.63, 7.46, 19.67]], "largest_force_eV_per_A": 0.049}, "notes_on_the_results": {"warnings": ["MoTe₂ has few states at its Fermi level, which its faces, strain or doping can therefore move, and it's calculated without spin–orbit coupling."]}, "run_times": ["structure search with the learned potential PET-MAD and D3 (116 atoms): 211 s on 16 vCPUs (AMD EPYC).", "r²SCAN+rVV10 relaxation of a slab in our DFT code, 7 runs (36 to 116 atoms): 60 to 1,676 s each on 16 vCPUs (Intel Xeon).", "r²SCAN+rVV10 single point of a slab in our DFT code, 5 runs (80 to 116 atoms): 240 to 751 s each on 60 vCPUs (Intel Xeon).", "r²SCAN+rVV10 single point of a slab in our DFT code, 2 runs (36 atoms): 127 to 130 s each on 16 vCPUs (Intel Xeon)."]}